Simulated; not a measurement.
{"formula": "Sr6Al7O16F", "space_group": "I-42d", "property": "point defect", "of": {"defect": "Li on Sr's site", "site": ["Sr", "8d", 0.6403, 0.25, 0.125]}, "method": {"name": "HSE06 supercell at one k-point, with the atoms held where r²SCAN left them after a search in PBEsol, and corrected for its size", "program": "VASP 6.6.1, with our DFT code for the band gap and the permittivities, and pydefect 0.10.1 for the correction", "known_error": "Only two deep acceptors' levels were checked, which were 0.06 and 0.13 eV deeper than measured; it binds localised holes less deeply than our study in r²SCAN, by up to 2 eV in the widest gaps."}, "notes": ["This Li has no valence electron left to give once the defect's charge is −1, so at +1 the further holes are on the host's atoms. Only the nearest neighbours are listed, so longer bonds may be left out.", "The remaining notes are on the crystal's structure and ground state.", "The gap in r²SCAN is typically 20 to 30% too narrow, by our tests."], "caution": "Some of these results are doubtful; see the notes after them.", "structure": {"cell": {"a": 12.376, "c": 12.187}, "sites": [["Sr", "8c", 0, 0, 0.2993], ["Sr", "8d", 0.1057, 0.25, 0.125], ["Sr", "8d", 0.6403, 0.25, 0.125], ["Al", "4a", 0, 0, 0], ["Al", "8d", 0.3731, 0.25, 0.125], ["Al", "16e", 0.0163, 0.7301, 0.392], ["O", "16e", 0.0378, 0.2021, 0.7262], ["O", "16e", 0.048, 0.6021, 0.3373], ["O", "16e", 0.0669, 0.1907, 0.3119], ["O", "16e", 0.1474, 0.7153, 0.8309], ["F", "4b", 0, 0, 0.5]], "relaxed_in": "r²SCAN", "starting_structure": "a guess, made by putting other elements into another crystal's structure, and relaxing or resizing it with learned potentials"}, "values": {"host_band_gap_eV": 5.26, "stable_charges": [1, 0, -1], "further_charges_may_be_stable": true, "transition_levels": [{"charges": "+1/0", "above_valence_band_eV": 0.83, "below_conduction_band_eV": 4.43}, {"charges": "0/-1", "above_valence_band_eV": 1.3, "below_conduction_band_eV": 3.97}]}, "ground_state": {"method": "r²SCAN", "program": "our DFT code", "energy_above_hull_meV_per_atom": 1, "magnetic_order": "none"}, "notes_on_the_results": {"notes": ["Charges from +3 to −1 were calculated, in a supercell of 60 atoms whose images lie 10.7 Å apart. There, at one mean-value k-point, away from Γ, VASP relaxed 19 defect structures with PBEsol, and then, with r²SCAN, the best at each charge that the defect held. A relaxation stops, often at its first step in the second functional, once it is predicted to gain under 4 meV more in the first or 8 meV in the second, and that gain is counted. One that runs out of steps may have up to 50 meV left. The size correction (after Kumagai and Oba) uses a static permittivity of 9.0 to 9.4 by axis. Of three sites it is on the one that is lowest at a charge of −1, by 0.17 and 0.32 eV in PBEsol. Its other charges were started only there, and on another site its levels may differ.", "VASP then ran HSE06 on three of the defect's structures and on the perfect cell, with the atoms held. Those are the states that were stable in r²SCAN or might become so, and the hybrid hasn't tested any other charge. The valence-band top is the perfect cell's highest level, moved by r²SCAN's step from its k-point to the true top, and the gap of 5.3 eV is HSE06's by our DFT code.", "As the Fermi level rises through the gap, the defect's charge goes from +1 to 0, then −1. (+1/0) lies 0.83 eV above the valence-band top and 4.43 eV below the conduction-band bottom. (0/−1) lies 1.30 eV above the valence-band top and 3.97 eV below the conduction-band bottom.", "Counting from the valence-band top, the study from r²SCAN's energies, in the same gap, has (0/−1) at 2.13 eV. That study's energy at a charge of 0 isn't plain r²SCAN's, whose self-interaction tends to spread a carrier. The trapped hole's energy is taken from its orbital, as calculated in the same structure without that carrier.", "At a charge of −1, it has 3 O at 1.94 to 2.60 Å, where Sr had 6 O at 2.47 to 2.59 Å (of which 3 O are now 2.82 to 3.19 Å away), and lies 0.7 Å off the site. At a charge of 0, with one unpaired electron and 88% of the atoms' spin on one O, it has 2 O at 1.92 to 1.97 Å and 1 F at 1.95 Å, where Sr had 6 O at 2.47 to 2.59 Å (of which 4 O are now 2.80 to 3.91 Å away), and lies 1.6 Å off the site. At a charge of +1, it has 2 O at 1.89 to 2.00 Å and 1 F at 1.92 Å, where Sr had 6 O at 2.47 to 2.59 Å (of which 4 O are now 3.31 to 4.41 Å away), and lies 1.1 Å off the site, and one F atom has moved 3.5 Å off its site, and two O have formed a bond of 1.52 Å.", "With self-interaction taken out, the study in r²SCAN traps a hole 2.13 eV from the valence-band top, at a charge of 0. Methods can differ by half an eV or more on such a carrier, even on one structure.", "No starting structure put a second hole into the first one's distortion, so a state with two may lie lower than any here, which would deepen its level or add one.", "In the study in r²SCAN, the last hole at a charge of +1 is bound hardly more deeply, if at all, than one that traps itself in the perfect crystal, which gains 1.22 eV with its self-interaction avoided. So it may belong or pass to the host, and that charge may not be stable. HSE06 often makes so wide a gap too narrow, by a few tenths of an eV or, in the widest, by over 2 eV, so levels may lie further from one edge or both than is given, and one just inside the true gap may be missed."]}, "run_times": {"this_property": ["Our DFT code, r²SCAN single point (60 atoms, 16 k-points): 46 s on 4 vCPUs (Intel Xeon).", "Our DFT code, HSE06 single point (60 atoms, 2×2×2 k-mesh): 3.4 min on 32 vCPUs (Intel Xeon).", "Our DFT code, r²SCAN single point with band energies (60 atoms, 3×3×3 k-mesh, bands at 4 k-points): 20 s on 16 vCPUs (Intel Xeon).", "Our DFT code, r²SCAN DFPT Γ-point phonons, permittivity and Born charges with their ground state (60 atoms, 16 k-points, further k-points of its own for the field's response): 4.0 min on 16 vCPUs (Intel Xeon).", "pydefect, finite-size charge corrections, 36 runs: 1 to 4 s each on 4 vCPUs, summing to 87 s.", "Its runs, timed or not, include those on the perfect crystal, and the semilocal search for the defect's structures."]}}